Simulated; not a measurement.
{"formula": "Tl5Br2F3", "space_group": "C2/m", "property": "band gap", "method": {"name": "HSE06, without phonons or spin–orbit coupling, but for the values that name the coupling", "program": "dft", "known_error": "In our tests on ten halides of Tl or Pb, HSE06 without spin–orbit coupling missed the measured gap by 0.3 eV on average, either way."}, "notes": ["HSE06's band edges were sought on its k-mesh, at points where the ground state's bands lie at or near their edges, and where its own levels pointed to a narrower gap. So a place that symmetry doesn't fix is usually taken from those bands, and is only rough.", "The change that spin–orbit coupling makes to the gap is from HSE06 made self-consistent with it.", "In our tests on five halides of Tl or Pb, HSE06's gap with the coupling was 0.4 to 1.0 eV narrower than the measured one.", "Coordinates of k are in the reciprocal axes of the conventional cell."], "caution": "The crystal's structure or ground state is in some doubt; see the notes after the results.", "values": {"band_gap_eV": 3.08, "gap_type": "indirect", "valence_top_at": "near k = (0, 0.49, 0.5)", "conduction_bottom_at": "near k = (0.95, 0.33, −0.49)", "least_direct_gap_eV": 3.17, "least_direct_gap_at": "near k = (0, 0.49, 0.5)", "band_gap_with_spin_orbit_eV": 2.9, "least_direct_gap_with_spin_orbit_eV": 2.98}, "structure": {"cell": {"a": 12.03, "b": 4.873, "c": 8.869, "beta": 99.48}, "sites": [["Tl", "2a", 0, 0, 0], ["Tl", "4i", 0.1368, 0, 0.4446], ["Tl", "4i", 0.381, 0, 0.239], ["Br", "4i", 0.3496, 0, 0.8217], ["F", "2d", 0, 0.5, 0.5], ["F", "4i", 0.0478, 0, 0.7016]], "relaxed_in": "r²SCAN+rVV10", "starting_structure": "a calculated one from the Alexandria database"}, "ground_state": {"method": "r²SCAN+rVV10", "program": "dft", "energy_above_hull_meV_per_atom": 42, "band_gap_eV": 2.63, "band_gap_with_spin_orbit_eV": 2.43, "magnetic_order": "none"}, "notes_on_the_results": {"notes": ["At their nearest, the two edges' k-points lie 0.24 Å⁻¹ apart.", "The remaining notes are on the crystal's structure and ground state.", "The crystal's relaxation moved far from the starting structure."]}, "run_times": {"this_property": ["HSE06 single point with band energies, 2 runs (10 atoms): 6 s (16 k-points, bands at 3 k-points) and 14 s (50 k-points, bands at 7 k-points) on 16 vCPUs (AMD EPYC).", "HSE06+SOC single point with band energies (10 atoms, 16 k-points, bands at 3 k-points): 32 s on 16 vCPUs (AMD EPYC).", "Together these used 14 vCPU-minutes."]}}